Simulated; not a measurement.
{"formula": "SrCO3", "space_group": "P2_1/m", "property": "orbital make-up of the electronic states", "method": {"name": "r²SCAN, with Löwdin's projections of the states", "program": "our DFT code", "known_error": "In our tests on 61 crystals, our DFT code and VASP agreed within 0.05 eV on a centre and 1 point on a share nine times in ten, but another choice of orbitals often changes a share by 10 to 60% of itself, and typically moves a centre by 0.1 eV, or by 0.3 for an early metal's d and 0.7 for a metal's p."}, "notes": ["Our DFT code projects the states on free atoms' orbitals, made orthogonal by Löwdin's method, and our own script averages over energy, so counts and shares are approximate.", "A shell's centre is the mean energy of the middle 80% of its filled states, over all its element's atoms, and its marks are the means around their 10% and 90% points. Its count includes its share of the bonds, so a formally empty shell has one too.", "What a shell has below the lowest energy that is counted, as in the 2s bands of N, O and F, is left out, so its count can be short.", "Energies are from the valence-band top, and states are counted down to −12 eV. A shell may have gaps between its marks, so its centre is a mean and needn't be a level. Weight in a distant band can pull a mark far out, and the centre too.", "The shares of the highest filled and the lowest empty state are means over any states that are degenerate with them. Those within 0.3 eV can differ, since a flatter band nearby can outweigh that state.", "The rest of the states lies in shells that aren't named, such as most elements' outer s, or in no orbital, as between the atoms. Most metals' empty p shells aren't projected on, so their neighbours' counts and shares take in part of that weight.", "The empty d shell of Sr is projected on for the shares, and not for the counts.", "The d shell of Sr is wide enough to take in part of the neighbours' states, so its weight in the filled states can be too high.", "The remaining notes are on the crystal's structure and ground state.", "The gap in r²SCAN is typically 20 to 30% too narrow, by our tests."], "structure": {"cell": {"a": 4.298, "b": 5.081, "c": 6.419, "beta": 108.22}, "sites": [["Sr", "2e", 0.1082, 0.25, 0.2723], ["C", "2e", 0.5013, 0.25, 0.746], ["O", "2e", 0.8029, 0.25, 0.8683], ["O", "4f", 0.3554, 0.0307, 0.6785]], "relaxed_in": "r²SCAN", "starting_structure": "a guess, made by putting other elements into another crystal's structure, and relaxing or resizing it with learned potentials"}, "values": {"filled_shells": {"C 2p": {"electrons_per_atom": 1.4, "centre_eV": -6.0, "lower_mark_eV": -6.4, "upper_mark_eV": -5.6}, "O 2p": {"electrons_per_atom": 4.9, "centre_eV": -3.13, "lower_mark_eV": -6.9, "upper_mark_eV": -0.8}}, "shares_within_0.3_eV_of_the_valence_band_top_percent": {"O 2p": 98, "Sr 4d": 1, "the rest": 1}, "shares_within_0.3_eV_of_the_conduction_band_bottom_percent": {"C 2p": 34, "Sr 4d": 33, "O 2p": 19, "the rest": 14}, "shares_of_the_highest_filled_state_percent": {"O 2p": 100}, "shares_of_the_lowest_empty_state_percent": {"Sr 4d": 42, "C 2p": 33, "O 2p": 17, "the rest": 8}}, "ground_state": {"method": "r²SCAN", "program": "our DFT code", "energy_above_hull_meV_per_atom": 18, "magnetic_order": "none"}, "notes_on_the_results": {"notes": ["The remaining notes are on the crystal's structure and ground state.", "The crystal's relaxation began in space group P-1 with 10 atoms in the primitive cell, and ended within 0.03 Å of the higher symmetry of space group P2_1/m.", "The crystal lies 18 meV per atom above another structure of this formula, a measured one (COD 9008198) in space group Pnma."]}, "run_times": {"this_property": ["Our DFT code, r²SCAN single point with density of states, 2 runs (10 atoms, 120 k-points, 1,386-point k-mesh for the density of states): 13 to 16 s each on 16 vCPUs (AMD EPYC).", "Of these, the runs added for the analysis of the shells (methods run: r²SCAN) used 3.5 vCPU-minutes.", "Of these, the runs added for the analysis of the band edges (methods run: r²SCAN) used 4.3 vCPU-minutes.", "A calculation may also rest on runs that weren't added for it."]}}